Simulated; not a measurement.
{"formula": "TiPN3", "space_group": "C2/c", "property": "relaxed structure and formation energy", "method": {"name": "r²SCAN", "program": "dft", "known_error": "On compounds other than oxides and halides in our tests, it missed measured formation enthalpies by 0.06 eV per atom and volumes by 1.6% on average. Its competing phases and elements may have used any of our builds. Put on one zero, their energies agreed within 0.13 meV per atom in nine of ten, but about one magnetic run in fifty ended in another state."}, "notes": ["DFT took every step of the relaxation. No distortion of lower symmetry was looked for, except any that an order of spins or orbitals brings, so the crystal may be unstable against one.", "The hull is built from a list of measured and predicted phases of these elements, in the same method. Most of those were relaxed by a learned potential and then loosely by DFT, which in a few left the potential's cell as it was.", "In our tests the cohesive energies of 22 transition metals missed by 0.4 eV per atom on average, and a compound carries its elements' errors in proportion.", "A label such as Ti1 counts that element's sites, in the structure's order.", "The formation energy is relative to ω-Ti (lower in r²SCAN than its usual form), black P (measured enthalpies usually start from red P or else from white P, which lies higher) and N₂ molecules.", "The relaxed crystal is itself among the listed phases, one from the Materials Project."], "caution": "Some of these results are doubtful; see the notes after them.", "values": {"formation_energy_eV_per_atom": -1.02, "energy_above_hull_meV_per_atom": 76, "cohesive_energy_eV_per_atom": 5.51, "band_gap_eV": 0.86, "gap_is_direct": false, "least_direct_gap_eV": 1.24, "density_g_per_cm3": 4.08, "volume_Å3_per_atom": 9.83, "magnetic_order": "none", "dimensions_of_bonding": 3, "is_polar": false, "nearest_neighbours_Å": {"P–N": 1.61, "Ti–N": 1.96}, "neighbours": {"Ti1": "6 N (2 at 1.96, 2 at 2.03 and 2 at 2.19 Å) [TiN₆ octahedron, uneven bonds, angles 76 to 98°]", "Ti2": "6 N (2 at 2.00, 2 at 2.12 and 2 at 2.15 Å) [TiN₆ octahedron, angles 79 to 105°]", "P": "4 N (1 at 1.61, 1 at 1.65 and 2 at 1.67 Å)", "N1": "1 P at 1.65 Å and 3 Ti (1 at 2.03, 1 at 2.12 and 1 at 2.19 Å)", "N2": "1 P at 1.61 Å and 2 Ti at 1.96 and 2.00 Å", "N3": "2 P at 1.67 Å (121° apart) and 1 Ti at 2.15 Å"}, "shortest_distances_of_other_pairs_Å": {"Ti–Ti": 2.93}, "lowest_mixture_of_other_formulas": [{"formula": "P3N5", "space_group": "C2/c", "share_of_atoms": 0.533, "formation_energy_eV_per_atom": -0.421, "structure_is_from": "the Materials Project"}, {"formula": "Ti8N9", "space_group": "P-1", "share_of_atoms": 0.425, "formation_energy_eV_per_atom": -1.872, "structure_is_from": "our own calculations"}, {"formula": "N2", "space_group": "Pa-3", "share_of_atoms": 0.042, "formation_energy_eV_per_atom": -0.016, "structure_is_from": "the Materials Project"}], "energy_above_that_mixture_meV_per_atom": 1, "lower_form_from_a_second_start": {"space_group": "C2/c", "cell": {"a": 10.107, "b": 8.459, "c": 5.298, "beta": 112.4}, "sites": [["Ti", "4e", 0, 0.111, 0.25], ["Ti", "4e", 0, 0.7249, 0.25], ["P", "8f", 0.2095, 0.4153, 0.1961], ["N", "8f", 0.1174, 0.0991, 0.6614], ["N", "8f", 0.1168, 0.2552, 0.1589], ["N", "8f", 0.1542, 0.4579, 0.8697]]}}, "structure": {"cell": {"a": 9.349, "b": 8.65, "c": 4.965, "beta": 101.72}, "sites": [["Ti", "4e", 0, 0.104, 0.25], ["Ti", "4e", 0, 0.7156, 0.25], ["P", "8f", 0.2004, 0.413, 0.2936], ["N", "8f", 0.12, 0.0953, 0.6386], ["N", "8f", 0.1197, 0.2656, 0.1309], ["N", "8f", 0.1455, 0.4355, 0.5913]], "relaxed_in": "r²SCAN", "before_relaxation": {"source": "a calculated one from the Materials Project", "space_group": "C2/c", "cell": {"a": 9.349, "b": 8.652, "c": 4.961, "beta": 101.68}, "sites": [["Ti", "4e", 0, 0.1036, 0.25], ["Ti", "4e", 0, 0.7154, 0.25], ["P", "8f", 0.2004, 0.4131, 0.2936], ["N", "8f", 0.1203, 0.0952, 0.6393], ["N", "8f", 0.1201, 0.2661, 0.1314], ["N", "8f", 0.1459, 0.4358, 0.5911]]}}, "notes_on_the_results": {"notes": ["Through its 6 N, Ti1 shares edges with 5 Ti, and corners with 6 P. Through its 6 N, Ti2 shares edges with 3 Ti, and corners with 8 P. Through its 4 N, P shares corners with 7 Ti and 2 P (P–N–P 121°).", "Started from a learned potential's guess instead, DFT relaxes the crystal into another form, with space group C2/c and 10.47 Å³ per atom, which is 76 meV per atom lower.", "Neighbours in that form: Ti1 has 6 N (2 at 1.88, 2 at 2.05 and 2 at 2.28 Å) [TiN₆ octahedron, uneven bonds, angles 78 to 99°]. Ti2 has 6 N (2 at 2.04, 2 at 2.07 and 2 at 2.11 Å). P has 4 N (2 at 1.62 and 2 at 1.64 Å). N1 has 1 P at 1.62 Å and 3 Ti (1 at 2.05, 1 at 2.07 and 1 at 2.28 Å). N2 has 1 P at 1.62 Å and 2 Ti at 1.88 and 2.04 Å. N3 has 2 P at 1.64 Å (133° apart) and 1 Ti at 2.11 Å. The shortest Ti–Ti distance is 2.99 Å.", "The other values and the later notes are of the crystal, and not of that form.", "The crystal lies 76 meV per atom above another structure of this formula, one from our own calculations in space group C2/c too but with its atoms arranged differently. That structure has a formation energy of −1.097 eV per atom and 10.5 Å³ per atom, and is listed with 20 atoms in its primitive cell. On its own mesh of k-points, that structure's gap is 1.6 eV in r²SCAN.", "No lower state came from starting with parallel or opposed spins.", "The band gap is indirect, from the zone-boundary point k = (1, 0, 0) to the zone-boundary point k = (0.5, 0.5, −0.5). The least direct gap lies at the zone-boundary point k = (1, 0, 0). Here k is in the reciprocal axes of the conventional cell.", "At its size, the gap in r²SCAN is typically 20 to 40% too narrow, by our tests, and can be under half the real one."]}, "run_times": {"relaxation_and_ground_state": ["r²SCAN single point, 8 runs (20 atoms): from 5 s (64 k-points, light settings) to 40 s (256 k-points) on 4 vCPUs, summing to 3.1 min.", "r²SCAN relaxation, 3 runs (20 atoms): from 7 s (48 k-points, 3 steps) to 24 s (90 k-points, 5 steps) on 4 vCPUs (Intel Xeon 6975P-C), summing to 51 s.", "r²SCAN single point with band energies, 2 runs (20 atoms, 120 k-points): 5 s (bands at 13 k-points) and 10 s (bands at 173 k-points) on 16 vCPUs (AMD EPYC).", "Together these used 20 vCPU-minutes."]}}